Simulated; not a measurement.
{"step": "CCHCHC(O)CHC* → CCHCHCCHC* + O*", "face": "Rh(111)", "about": "Part of a network of reactions for the thermal atomic layer deposition of Rh on itself. The slab was cut from the crystal at rev-vdW-DF2's lattice (a = 3.811 Å), and is 6.6 Å thick, with its lowest 50% of atoms held. In rev-vdW-DF2's tests of this slab with Cl, CO and an adatom, a finer k-mesh than the energies' moved an energy of adsorption by up to 0.01 eV (0.6%), a wider cell (where the site was the same) by 0.04 eV (2.1%), and more held layers by 0.06 eV (3.0%), where the percentages are of those energies' mean size. The clean slab has no moment in rev-vdW-DF2, but r²SCAN+rVV10 has a magnetic state that is 3 meV an atom lower, which isn't used.", "method": "Plane-wave PAW DFT in our DFT code. rev-vdW-DF2 made the structures and vibrations, from starts that learned potentials proposed, and r²SCAN+rVV10, optB88-vdW and RPBE are single points on those structures. optB88-vdW is close kin to rev-vdW-DF2, so their agreement shows little, and RPBE has no dispersion, so it binds large fragments too weakly. A star marks what is adsorbed. Each fragment is alone in its cell on a clean face, where a film that grows is crowded and rough. Energies are electronic, with no zero-point energy unless they say so. The slab is Rh64, with its lowest 32 atoms held, in a cell of 1.01 nm² by 25 Å, with a dipole correction. Its k-mesh is 2×2 shifted for structures and 3×3 shifted for energies, which are extrapolated from a Gaussian smearing of 0.2 eV. Each energy had a search for lower electronic states. rev-vdW-DF2's also tested for a magnet, and the other methods have spin only where it found one. Wavenumbers are with the slab held still, so by the reduced mass the stretch of a bond to one of its atoms is too low, by up to about half where that atom is much the lighter. Reactants and products are each at their lowest found, and apart, from runs that aren't among those timed here. Atoms count as bonded within 1.22 times the sum of their covalent radii plus 0.1 Å, and hollows of different stacking aren't told apart.", "search": "The learned potential PET-MAD began 18 scans and 40 guesses with the bonds half made, and refined the lowest, which it also tried at 24 other places. Another learned potential climbed from 32 copies of the lowest tops. DFT tried 2 of the lowest paths, and a lower one may exist. Moves between sites and conformers are taken to be faster than the step. One calculator jumped between all these structures, which is the likely cause of any warning on its trajectory's energy.", "known_errors": ["Against 15 barriers of small molecules on Ru, Rh, Ir and NiAl, derived from measurements (three are those of functionals that match molecular beams, one of them RPBE), the mean absolute error was 0.41 eV (46% of the mean size) in rev-vdW-DF2, 0.50 (55%) in r²SCAN+rVV10, 0.35 (39%) in optB88-vdW and 0.16 (18%) in RPBE. On average rev-vdW-DF2 put the 7 from the gas 0.56 eV (77%) too low, the 5 splittings on the surface 0.29 eV (31%) too low and the 3 recombinations 0.28 eV (22%) too high. In rev-vdW-DF2, 29 differences between them of over 0.2 eV (0.87 on average) were 58% off, and 86% had the right sign. So rev-vdW-DF2 missed our pass mark (0.2 eV and 25%, with differences under 50% off and 85% right in sign). RPBE met it. Trends between faces are barely tested. No measured case had a halogen, a precursor or a large ligand, or was on Mo or a silicide.", "A random 162 steps were searched again on PET-MAD alone, about three times as hard and from another seed. In rev-vdW-DF2 its top was over 0.1 eV lower (about 14% of a typical barrier) in 24, and that much higher in 11. Only 10 of the lower ones were converged saddles that lead to the products, and those were at most 0.5 eV lower.", "As a test of the program alone, VASP made r²SCAN+rVV10 single points on the same structures for 1099 steps of smaller fragments without spin. Its barriers differed from our DFT code's by a mean 0.004 eV (0.6% of their mean size), and by at most 0.03."], "outcome": "The top is a saddle that was converged on DFT's forces, with a negative curvature along its mode. DFT relaxations from its two sides gave the structures before and after it. Those could stop at 0.05 eV/Å, so either may be a shelf and no true minimum.", "top_above_the_reactants_eV": {"rev-vdW-DF2": 0.88, "r²SCAN+rVV10": 1.07, "optB88-vdW": 0.81, "RPBE": 0.82, "range": "0.26 eV, 29% of their mean size (0.26 eV without RPBE)"}, "reaction_energy_eV": {"rev-vdW-DF2": -0.36, "r²SCAN+rVV10": -0.38, "optB88-vdW": -0.33, "RPBE": -0.3, "range": "0.08 eV, 23% of their mean size (0.05 eV without RPBE)", "signs": "agree"}, "rates": {"about": "By transition-state theory, at kT/h over the highest in free energy of the top and the two sides, with no tunnelling, diffusion or count of equivalent paths. Where two fragments meet, a constant is per site, and is to be multiplied by both coverages. The adsorbate's atoms vibrate harmonically on a rigid slab, with imaginary modes and those under 50 cm⁻¹ raised to that, which understates the entropy of what is loosely bound.", "°C": [200, 300, 400], "forward": {"rev-vdW-DF2_zero_point_change_to_the_top_eV": -0.04, "rev-vdW-DF2_prefactor_over_the_top_at_300_°C_per_s": "9.8e+12", "log10_rate_constant_per_s": {"rev-vdW-DF2": [4.0, 5.6, 6.7], "r²SCAN+rVV10": [2.0, 4.0, 5.4], "optB88-vdW": [4.8, 6.2, 7.3], "RPBE": [4.7, 6.2, 7.2], "range": [2.8, 2.2, 1.9], "range_without_RPBE": [2.8, 2.2, 1.9]}}, "backward": {"rev-vdW-DF2_zero_point_change_to_the_top_eV": -0.01, "rev-vdW-DF2_prefactor_over_the_top_at_300_°C_per_s": "1.5e+13", "log10_rate_constant_per_s": {"rev-vdW-DF2": [-0.1, 2.3, 3.9], "r²SCAN+rVV10": [-2.2, 0.5, 2.4], "optB88-vdW": [1.1, 3.2, 4.8], "RPBE": [1.4, 3.5, 4.9], "range": [3.6, 3.0, 2.5], "range_without_RPBE": [3.3, 2.7, 2.4]}}}, "in_rev-vdW-DF2": {"apart": {"CCHCHC(O)CHC*": "C to 3 Rh (×2); C to 1 Rh (×3); O to 1 Rh", "CCHCHCCHC*": "C to 3 Rh (×3); C to 1 Rh (×3)", "O*": "O to 3 Rh"}, "along_the_path": {"before": {"eV_against_the_top_on_the_structures_mesh": -0.61, "parting_C6–O7_Å": 1.4, "bonded": "C to 3 Rh (×2); C to 1 Rh (×2); O to 2 Rh"}, "top": {"eV_against_the_top_on_the_structures_mesh": 0.0, "parting_C6–O7_Å": 2.02, "bonded": "C to 3 Rh (×2); C to 1 Rh (×2); O to 2 Rh"}, "after": {"eV_against_the_top_on_the_structures_mesh": -0.98, "parting_C6–O7_Å": 3.37, "bonded": "C to 3 Rh (×2); C to 1 Rh (×2); O to 3 Rh"}}, "at_the_top": {"bonds_to_the_slab_Å": {"C1–Rh(s)": [1.96, 1.97, 2.04], "C6–Rh(s)": [2.04], "O7–Rh(s)": [1.99, 2.02], "C8–Rh(s)": [2.29], "C10–Rh(s)": [1.95, 1.98, 2.01]}, "own_bonds_Å": {"C1–C2": 1.43, "C2–C4": 1.37, "C4–C6": 1.43, "C6–C8": 1.45, "C8–C10": 1.43}, "bader_charge_e": -1.17, "bader_charges_e": {"C1": -0.32, "C2": 0.0, "C4": 0.03, "C6": 0.0, "O7": -0.69, "C8": -0.04, "C10": -0.33}, "work_function_eV": {"clean": 5.43, "with_it": 4.75}, "d_band_centre_of_the_bonded_atoms_when_clean_eV": -1.77, "largest_move_of_a_slab_atom_Å": 0.18, "wavenumbers_cm-1": "344i 122 223 233 293 349 376 390 412 455 471 489 533 542 623 721 749 777 894 988 1098 1115 1128 1196 1290 1375 1451 3024 3057 3084", "structure_Å": "C1 0.00 0.00 1.30; C2 -0.10 0.19 2.72; H3 -0.14 -0.66 3.40; C4 -0.15 1.50 3.11; H5 -0.22 1.81 4.15; C6 -0.13 2.47 2.05; O7 -2.05 2.88 1.60; C8 0.43 3.80 2.13; H9 1.07 4.08 2.98; C10 -0.06 4.78 1.21; Rh(s) -1.39 -0.66 0.08; Rh(s) 0.05 1.70 0.17; Rh(s) 1.39 -0.67 0.08; Rh(s) -2.72 1.73 0.12; Rh(s) -1.47 4.02 0.04; Rh(s) 1.41 3.99 0.07; Rh(s) -0.01 6.40 0.13"}}, "run_times": ["a search for a fragment's poses with the learned potential PET-MAD (74 atoms): 862 s on 16 vCPUs (Intel Xeon).", "a search for a step's saddles with the learned potential PET-MAD (74 atoms): 933 s on 16 vCPUs (AMD EPYC).", "rev-vdW-DF2 search for a saddle and its ends in our DFT code, with the learned potential PET-MAD choosing the steps (74 atoms): 495 s on 16 vCPUs (AMD EPYC).", "rev-vdW-DF2 relaxation of a slab in our DFT code (64 atoms): 27 s on 16 vCPUs (AMD EPYC).", "rev-vdW-DF2 single point on a slab in our DFT code, with a search for lower electronic states, 3 runs (64 to 74 atoms): 18 to 335 s each on 16 vCPUs (AMD EPYC).", "r²SCAN+rVV10 single point on a slab in our DFT code, with a search for lower electronic states, 2 runs (64 to 74 atoms): 101 to 359 s each on 16 vCPUs (AMD EPYC).", "optB88-vdW single point on a slab in our DFT code, with a search for lower electronic states, 2 runs (64 to 74 atoms): 40 to 56 s each on 16 vCPUs (AMD EPYC).", "RPBE single point on a slab in our DFT code, with a search for lower electronic states, 2 runs (64 to 74 atoms): 29 to 52 s each on 16 vCPUs (AMD EPYC).", "searches for saddles and their ends with a learned potential, and not DFT (74 atoms): 5 s on one shared H100.", "rev-vdW-DF2 force constants of an adsorbate by finite differences in our DFT code, 2 runs (74 atoms): 426 to 506 s each on 16 vCPUs (AMD EPYC)."]}